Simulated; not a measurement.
{"series": "Core levels after adsorption of the compounds MF4 on amorphous SiO₂ with 4.1 OH per nm²", "what_changes": "the central atom M", "about": "These values are gathered from the members' own records, and the series may have further members that aren't given here. A pair of members is compared in the methods that have both. The methods disagree on it if two put it in opposite orders, each by more than any stated margin, and it's otherwise too close to tell if one is within that margin. Signs are counted likewise. A percentage is null where the mean size is within the margin. Agreement between methods doesn't show that they're right.", "quantities": [{"quantity": "shift of the named atom's line from the free molecule's, in eV", "methods_and_checks": ["Plane-wave PAW DFT in VASP 6.6.1, as the difference of total energies with and without a core hole, corrected on a surface for the hole's periodic images. Each functional takes the same structure, which r²SCAN+rVV10 in our DFT code relaxed, mostly from a learned potential's proposal. Each element's binding energies are tied to one measured line, so the functionals' agreement on their size shows little, and it's their changes between members that test them. The runs have a frozen core, and on our test molecules r²SCAN's 2p shifts of Al, Si, P and S were on average 6 to 7% larger than all-electron PySCF's, by up to 0.6 eV, and some metals' were off by as large a share or more. A small shift whose initial- and final-state parts nearly cancel can be off by a larger one. A member with unlike atoms of an element gives the sort that its note names. Unless the quantity names an element, that atom can be of another element from one member to the next, as the one that binds comes first. Outside metals each face has its own zero, its vacuum level, so a change of binding energy between faces includes that of their potentials, and spectra wouldn't show it as it stands. Members can differ in their site and coverage, and their own records have the known errors."], "members": [{"member": "TiF4", "note": "2p3/2 of Ti in TiF4, bonded to 4 F, and to 2 O of the surface; counted from free TiF4's Ti bonded to 4 F; its own record has a doubt; its sort is unchecked against measurements. Its energy was slow to settle, probably as electrons drifted into a level that the hole pulls down, so every functional's value may include some or all of that transfer. Its values, but for PBEsol's, are from a second start, which stops sooner, with less transfer of electrons, and where a transfer is real the first may be the better.", "r²SCAN": -1.86, "HSE06": -1.78, "PBEsol": -1.94}, {"member": "HfF4", "note": "4f7/2 of Hf in HfF4, bonded to 4 F, and to 2 O of the surface; counted from free HfF4's Hf bonded to 4 F; its sort is unchecked against measurements", "r²SCAN": -1.94, "HSE06": -1.96, "PBEsol": -2.02}], "agreement": {"margin": 0.1, "all methods": {"on_each_member's_sign": {"agree": 2, "disagree": 0}, "on_each_pair's_order": {"agree": 0, "disagree": 0, "too_close_to_tell": 1}}, "HSE06 against r²SCAN": {"on_each_member's_sign": {"agree": 2, "disagree": 0}, "on_each_pair's_order": {"agree": 0, "disagree": 0, "too_close_to_tell": 1}, "mean_difference": 0.03, "mean_absolute_difference_as_percent_of_the_mean_size": 2.6, "mean_absolute_difference_in_changes_between_members_as_percent_of_their_mean_size": null}, "PBEsol against r²SCAN": {"on_each_member's_sign": {"agree": 2, "disagree": 0}, "on_each_pair's_order": {"agree": 0, "disagree": 0, "too_close_to_tell": 1}, "mean_difference": -0.08, "mean_absolute_difference_as_percent_of_the_mean_size": 4.2, "mean_absolute_difference_in_changes_between_members_as_percent_of_their_mean_size": null}}}, {"quantity": "F 1s binding energy from the clean face's vacuum level, in eV", "methods_and_checks": ["Plane-wave PAW DFT in VASP 6.6.1, as the difference of total energies with and without a core hole, corrected on a surface for the hole's periodic images. Each functional takes the same structure, which r²SCAN+rVV10 in our DFT code relaxed, mostly from a learned potential's proposal. Each element's binding energies are tied to one measured line, so the functionals' agreement on their size shows little, and it's their changes between members that test them. The runs have a frozen core, and on our test molecules r²SCAN's 2p shifts of Al, Si, P and S were on average 6 to 7% larger than all-electron PySCF's, by up to 0.6 eV, and some metals' were off by as large a share or more. A small shift whose initial- and final-state parts nearly cancel can be off by a larger one. A member with unlike atoms of an element gives the sort that its note names. Unless the quantity names an element, that atom can be of another element from one member to the next, as the one that binds comes first. Outside metals each face has its own zero, its vacuum level, so a change of binding energy between faces includes that of their potentials, and spectra wouldn't show it as it stands. Members can differ in their site and coverage, and their own records have the known errors."], "members": [{"member": "TiF4", "note": "1s of F in TiF4, bonded to Ti; its sort is unchecked against measurements", "r²SCAN": 690.51, "HSE06": 690.49, "PBEsol": 690.47}, {"member": "HfF4", "note": "1s of F in HfF4, bonded to Hf; its sort is unchecked against measurements", "r²SCAN": 690.57, "HSE06": 690.54, "PBEsol": 690.56}], "agreement": {"margin": 0.1, "all methods": {"on_each_member's_sign": {"agree": 2, "disagree": 0}, "on_each_pair's_order": {"agree": 0, "disagree": 0, "too_close_to_tell": 1}}, "HSE06 against r²SCAN": {"on_each_member's_sign": {"agree": 2, "disagree": 0}, "on_each_pair's_order": {"agree": 0, "disagree": 0, "too_close_to_tell": 1}, "mean_difference": -0.025, "mean_absolute_difference_as_percent_of_the_mean_size": 0.0, "mean_absolute_difference_in_changes_between_members_as_percent_of_their_mean_size": null}, "PBEsol against r²SCAN": {"on_each_member's_sign": {"agree": 2, "disagree": 0}, "on_each_pair's_order": {"agree": 0, "disagree": 0, "too_close_to_tell": 1}, "mean_difference": -0.025, "mean_absolute_difference_as_percent_of_the_mean_size": 0.0, "mean_absolute_difference_in_changes_between_members_as_percent_of_their_mean_size": null}}}, {"quantity": "shift from the substrate's own line, of a surface atom that the species has changed, in eV", "methods_and_checks": ["Plane-wave PAW DFT in VASP 6.6.1, as the difference of total energies with and without a core hole, corrected on a surface for the hole's periodic images. Each functional takes the same structure, which r²SCAN+rVV10 in our DFT code relaxed, mostly from a learned potential's proposal. Each element's binding energies are tied to one measured line, so the functionals' agreement on their size shows little, and it's their changes between members that test them. The runs have a frozen core, and on our test molecules r²SCAN's 2p shifts of Al, Si, P and S were on average 6 to 7% larger than all-electron PySCF's, by up to 0.6 eV, and some metals' were off by as large a share or more. A small shift whose initial- and final-state parts nearly cancel can be off by a larger one. A member with unlike atoms of an element gives the sort that its note names. Unless the quantity names an element, that atom can be of another element from one member to the next, as the one that binds comes first. Outside metals each face has its own zero, its vacuum level, so a change of binding energy between faces includes that of their potentials, and spectra wouldn't show it as it stands. Members can differ in their site and coverage, and their own records have the known errors."], "members": [{"member": "TiF4", "note": "1s of surface O bonded to H and Si, and to Ti of the species; the mean of 1 at 0.35 and 1 at 1.33 in r²SCAN; its sort is unchecked against measurements", "r²SCAN": 0.84, "HSE06": 0.9, "PBEsol": 0.78}, {"member": "HfF4", "note": "1s of surface O bonded to H and Si, and to Hf of the species; the mean of 1 at 0.51 and 1 at 1.52 in r²SCAN; its sort is unchecked against measurements", "r²SCAN": 1.01, "HSE06": 1.06, "PBEsol": 0.96}], "agreement": {"margin": 0.1, "all methods": {"on_each_member's_sign": {"agree": 2, "disagree": 0}, "on_each_pair's_order": {"agree": 1, "disagree": 0}}, "HSE06 against r²SCAN": {"on_each_member's_sign": {"agree": 2, "disagree": 0}, "on_each_pair's_order": {"agree": 1, "disagree": 0}, "mean_difference": 0.055, "mean_absolute_difference_as_percent_of_the_mean_size": 5.9, "mean_absolute_difference_in_changes_between_members_as_percent_of_their_mean_size": 5.9}, "PBEsol against r²SCAN": {"on_each_member's_sign": {"agree": 2, "disagree": 0}, "on_each_pair's_order": {"agree": 1, "disagree": 0}, "mean_difference": -0.055, "mean_absolute_difference_as_percent_of_the_mean_size": 5.9, "mean_absolute_difference_in_changes_between_members_as_percent_of_their_mean_size": 5.9}}}]}